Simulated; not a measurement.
{"formula": "La4GeSeS2", "space_group": "P2/m", "property": "orbital make-up of the electronic states", "method": {"name": "r²SCAN+rVV10, with Löwdin's projections of the states", "program": "our DFT code", "known_error": "In our tests on 61 crystals, our DFT code and VASP agreed within 0.05 eV on a centre and 1 point on a share nine times in ten, but another choice of orbitals often changes a share by 10 to 60% of itself, and typically moves a centre by 0.1 eV, or by 0.3 for an early metal's d and 0.7 for a metal's p."}, "notes": ["Our DFT code projects the states on free atoms' orbitals, made orthogonal by Löwdin's method, and our own script averages over energy, so counts and shares are approximate.", "A shell's centre is the mean energy of the middle 80% of its filled states, over all its element's atoms, and its marks are the means around their 10% and 90% points. Its count includes its share of the bonds, so a formally empty shell has one too.", "Energies are from the Fermi level, and states are counted down to −12 eV, or −17 for La 5d, Ge 4s, Ge 4p, Se 4p and S 3p. A shell may have gaps between its marks, so its centre is a mean and needn't be a level. Weight in a distant band can pull a mark far out, and the centre too.", "Densities of states are of both spins, and are converged to about 5%, except beside narrow peaks and in dips. Those at the Fermi level are averaged over about 0.1 eV, so beside a steep edge they take in its tail.", "The rest of the states lies in shells that aren't named, such as most elements' outer s, or in no orbital, as between the atoms. Most metals' empty p shells aren't projected on, so their neighbours' counts and shares take in part of that weight.", "The d shell of La is wide enough to take in part of the neighbours' states, so its weight in the filled states and at the Fermi level can be too high.", "The f shell of La is empty in the free atom, so its count is mixed in from other states, and its weight in the filled states and at the Fermi level depends much on the projection.", "These states are calculated without spin–orbit coupling, which would split Se 4p."], "structure": {"cell": {"a": 7.345, "b": 4.276, "c": 7.407, "beta": 109.57}, "sites": [["La", "2m", 0.2566, 0, 0.758], ["La", "2n", 0.2535, 0.5, 0.247], ["Ge", "1a", 0, 0, 0], ["Se", "1f", 0, 0.5, 0.5], ["S", "1e", 0.5, 0.5, 0], ["S", "1g", 0.5, 0, 0.5]], "relaxed_in": "r²SCAN+rVV10", "starting_structure": "a calculated one from the Alexandria database"}, "values": {"filled_shells": {"La 5d": {"electrons_per_atom": 2.0, "centre_eV": null, "lower_mark_eV": null, "upper_mark_eV": -0.4}, "La 4f": {"electrons_per_atom": 0.2, "centre_eV": -2.23, "lower_mark_eV": -4.6, "upper_mark_eV": -0.2}, "Ge 4s": {"electrons_per_atom": 1.3, "centre_eV": -7.71, "lower_mark_eV": -7.8, "upper_mark_eV": -7.0}, "Ge 4p": {"electrons_per_atom": 3.0, "centre_eV": -1.44, "lower_mark_eV": -2.0, "upper_mark_eV": -0.9}, "Se 4p": {"electrons_per_atom": 4.5, "centre_eV": -4.13, "lower_mark_eV": -5.0, "upper_mark_eV": -3.6}, "S 3p": {"electrons_per_atom": 4.5, "centre_eV": -4.42, "lower_mark_eV": -5.0, "upper_mark_eV": -3.7}}, "states_at_the_fermi_level_per_eV_per_atom": 0.37, "mean_states_per_eV_per_atom_in_ranges_from_the_fermi_level": {"−1.5 to 0 eV": 0.45, "−0.3 to 0 eV": 0.37, "0 to 0.3 eV": 0.38, "0 to 1.5 eV": 0.73}, "shares_at_the_fermi_level_percent": {"La 5d": 71, "La 4f": 14, "Ge 4p": 5, "S 3p": 3, "Se 4p": 2, "the rest": 5}, "states_at_the_fermi_level_per_eV_per_atom_of_its_element": {"La 5d": 0.53, "La 4f": 0.1, "Ge 4s": 0.001, "Ge 4p": 0.16, "Se 4p": 0.054, "S 3p": 0.049}}, "ground_state": {"method": "r²SCAN+rVV10", "program": "our DFT code", "energy_above_hull_meV_per_atom": 15, "magnetic_order": "none"}, "notes_on_the_results": {"notes": ["Part of La 5d lies far down, among the s bands, which pull its lower mark down to −8.5 eV, and can pull its centre too, which comes out at −2.98 eV, so neither is given as a value.", "Within 1.5 eV of the Fermi level the density of states, per eV and atom and averaged over about 0.1 eV, is highest (1.45) at the lower end of that range. Within 1.5 eV of the Fermi level it is lowest (0.14) at −0.80 eV."]}, "run_times": {"this_property": ["Our DFT code, r²SCAN+rVV10 single point with density of states (8 atoms, 200 k-points, 1,500-point k-mesh for the density of states): 29 s on 16 vCPUs (AMD EPYC)."]}}